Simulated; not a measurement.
{"formula": "Li2ReH9", "space_group": "Cm", "property": "electric field gradients and quadrupole couplings", "method": {"name": "r²SCAN", "program": "dft", "known_error": "In our tests on 74 crystals, 83 quadrupole couplings of various elements lay typically 10% from the measured ones, and within 25% four times in five, though small ones can be far off."}, "notes": ["The gradients are for atoms at rest. Vzz is the tensor's principal value of largest size. A coupling is the size of eQVzz/h, for the isotope's tabulated quadrupole moment Q (Stone, IAEA, INDC(NDS)-0833, 2021). A site's number counts its element's sites in the structure's order. The gradients are calculated with harder PAW data than usual, which can change the gradients at elements other than Re by about a tenth.", "Spin–orbit coupling is left out, which can move the gradients at and beside Re. In our tests it moved some heavy elements' by next to nothing, and Bi's in Bi₂Se₃ by over half.", "Our tests had no ²H.", "The remaining notes are on the crystal's structure and ground state.", "The gap in r²SCAN is typically 20 to 30% too narrow, by our tests.", "With spin–orbit coupling a gap in r²SCAN is usually too narrow, so it needn't be nearer the real one than the gap without."], "caution": "Some of these results are doubtful; see the notes after them.", "structure": {"cell": {"a": 8.562, "b": 13.771, "c": 5.004, "beta": 95.92}, "sites": [["Li", "2a", 0, 0, 0], ["Li", "2a", 0.3227, 0, 0.4579], ["Li", "4b", 0.0694, 0.2846, 0.8507], ["Li", "4b", 0.2686, 0.3656, 0.3695], ["Re", "2a", 0.6459, 0, 0.8486], ["Re", "4b", 0.1237, 0.1711, 0.3602], ["H", "2a", 0.4517, 0, 0.8373], ["H", "2a", 0.7816, 0, 0.6224], ["H", "2a", 0.7811, 0, 0.1213], ["H", "4b", 0.0683, 0.4248, 0.6016], ["H", "4b", 0.0739, 0.4247, 0.0731], ["H", "4b", 0.0541, 0.2839, 0.3341], ["H", "4b", 0.1674, 0.0946, 0.6208], ["H", "4b", 0.1754, 0.0881, 0.1357], ["H", "4b", 0.2237, 0.2388, 0.6041], ["H", "4b", 0.2254, 0.232, 0.14], ["H", "4b", 0.2492, 0.3965, 0.8629], ["H", "4b", 0.3143, 0.1481, 0.3979], ["H", "4b", 0.4864, 0.3174, 0.0919], ["H", "4b", 0.486, 0.3104, 0.5751], ["H", "4b", 0.4981, 0.4215, 0.356]], "relaxed_in": "r²SCAN", "starting_structure": "a guess, made by putting other elements into another crystal's structure, and relaxing or resizing it with learned potentials"}, "values": {"sites": {"Li1": {"Vzz_1e21_V_per_m2": 0.106, "asymmetry": 0.33, "isotope": "7Li", "quadrupole_coupling_size_MHz": 0.103, "highest_NQR_line_MHz": 0.052}, "Li2": {"Vzz_1e21_V_per_m2": 0.139, "asymmetry": 0.7, "isotope": "7Li", "quadrupole_coupling_size_MHz": 0.134, "highest_NQR_line_MHz": 0.072}, "Li3": {"Vzz_1e21_V_per_m2": 0.144, "asymmetry": 0.05, "isotope": "7Li", "quadrupole_coupling_size_MHz": 0.139, "highest_NQR_line_MHz": 0.07}, "Li4": {"Vzz_1e21_V_per_m2": 0.066, "asymmetry": 0.62, "isotope": "7Li", "quadrupole_coupling_size_MHz": 0.064, "highest_NQR_line_MHz": 0.034}, "Re1": {"Vzz_1e21_V_per_m2": -3.13, "asymmetry": 0.86, "Vzz_axis": "at 28° to the line to its nearest atom, an H", "isotope": "187Re", "quadrupole_coupling_size_MHz": 147, "highest_NQR_line_MHz": 39.7}, "Re2": {"Vzz_1e21_V_per_m2": -5.18, "asymmetry": 0.71, "Vzz_axis": "at 27° to the line to its nearest atom, an H", "isotope": "187Re", "quadrupole_coupling_size_MHz": 243, "highest_NQR_line_MHz": 67.5}, "H1": {"Vzz_1e21_V_per_m2": 1.33, "asymmetry": 0.12, "isotope": "2H", "quadrupole_coupling_size_MHz": 0.092, "highest_NQR_line_MHz": 0.072}, "H2": {"Vzz_1e21_V_per_m2": 1.13, "asymmetry": 0.08, "isotope": "2H", "quadrupole_coupling_size_MHz": 0.078, "highest_NQR_line_MHz": 0.06}, "H3": {"Vzz_1e21_V_per_m2": 1.15, "asymmetry": 0.01, "isotope": "2H", "quadrupole_coupling_size_MHz": 0.079, "highest_NQR_line_MHz": 0.06}, "H4": {"Vzz_1e21_V_per_m2": 1.13, "asymmetry": 0.05, "isotope": "2H", "quadrupole_coupling_size_MHz": 0.078, "highest_NQR_line_MHz": 0.059}, "H5": {"Vzz_1e21_V_per_m2": 1.16, "asymmetry": 0.03, "isotope": "2H", "quadrupole_coupling_size_MHz": 0.08, "highest_NQR_line_MHz": 0.061}, "H6": {"Vzz_1e21_V_per_m2": 1.23, "asymmetry": 0.01, "isotope": "2H", "quadrupole_coupling_size_MHz": 0.085, "highest_NQR_line_MHz": 0.064}, "H7": {"Vzz_1e21_V_per_m2": 1.18, "asymmetry": 0.13, "isotope": "2H", "quadrupole_coupling_size_MHz": 0.082, "highest_NQR_line_MHz": 0.064}, "H8": {"Vzz_1e21_V_per_m2": 1.18, "asymmetry": 0.1, "isotope": "2H", "quadrupole_coupling_size_MHz": 0.082, "highest_NQR_line_MHz": 0.063}, "H9": {"Vzz_1e21_V_per_m2": 1.14, "asymmetry": 0.11, "isotope": "2H", "quadrupole_coupling_size_MHz": 0.079, "highest_NQR_line_MHz": 0.061}, "H10": {"Vzz_1e21_V_per_m2": 1.14, "asymmetry": 0.07, "isotope": "2H", "quadrupole_coupling_size_MHz": 0.079, "highest_NQR_line_MHz": 0.061}, "H11": {"Vzz_1e21_V_per_m2": 1.19, "asymmetry": 0.01, "isotope": "2H", "quadrupole_coupling_size_MHz": 0.082, "highest_NQR_line_MHz": 0.062}, "H12": {"Vzz_1e21_V_per_m2": 1.3, "asymmetry": 0.09, "isotope": "2H", "quadrupole_coupling_size_MHz": 0.09, "highest_NQR_line_MHz": 0.07}, "H13": {"Vzz_1e21_V_per_m2": 1.13, "asymmetry": 0.18, "isotope": "2H", "quadrupole_coupling_size_MHz": 0.078, "highest_NQR_line_MHz": 0.062}, "H14": {"Vzz_1e21_V_per_m2": 1.15, "asymmetry": 0.29, "isotope": "2H", "quadrupole_coupling_size_MHz": 0.079, "highest_NQR_line_MHz": 0.065}, "H15": {"Vzz_1e21_V_per_m2": 1.27, "asymmetry": 0.13, "isotope": "2H", "quadrupole_coupling_size_MHz": 0.088, "highest_NQR_line_MHz": 0.069}}}, "ground_state": {"method": "r²SCAN", "program": "dft", "energy_above_hull_meV_per_atom": 0, "magnetic_order": "none"}, "notes_on_the_results": {"notes": ["By Löwdin's projections, Re1's d orbitals hold 6.14 electrons, and dxy + dx²−y² − (dxz + dyz)/2 − dz² is −0.04, with z along the axis of Vzz; Re2's d orbitals hold 6.12 electrons, and dxy + dx²−y² − (dxz + dyz)/2 − dz² is −0.04, with z along the axis of Vzz. These counts move charge from anions to cations, so they compare only between sites with like neighbours, and to about 0.03 electron. A positive imbalance makes Vzz more positive, but uneven p orbitals, which aren't counted, often outweigh it.", "Where the asymmetry is near 1, Vzz's sign and axis say little.", "The remaining notes are on the crystal's structure and ground state.", "The crystal's relaxation moved far from the starting structure."]}, "run_times": {"this_property": ["r²SCAN single point with electric field gradients (36 atoms, 144 k-points, 800 eV cutoff): 22 s on 16 vCPUs (AMD EPYC).", "r²SCAN single point (36 atoms, 144 k-points): 15 s on 16 vCPUs (Intel Xeon).", "Together these used 9.9 vCPU-minutes."]}}